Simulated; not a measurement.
{"fragment": "CHCCH", "formula": "C3H2", "covered_by": "Si*, 18 in the cell, or 16.1 a nm²", "face": "CoSi₂(111)", "about": "Part of a network of reactions for the thermal atomic layer deposition of CoSi2 on itself. The slab was cut from the crystal at rev-vdW-DF2's lattice (a = 5.349 Å), and is 10.7 Å thick, with its lowest 50% of atoms held and Si outermost. In rev-vdW-DF2 it had the lowest surface energy of 18 endings of 9 low-index faces that aren't polar, each in its smallest cell, at chemical potentials midway between those of the film's equilibria with its two neighbouring solids. In rev-vdW-DF2's tests of this slab with Cl, CO and an adatom, a finer k-mesh than the energies' moved an energy of adsorption by up to 0.02 eV (1.6%), a wider cell (where the site was the same) by 0.01 eV (1.2%), and more held layers by 0.09 eV (7.5%), where the percentages are of those energies' mean size.", "method": "Plane-wave PAW DFT in our DFT code. rev-vdW-DF2 made the structures and vibrations, from starts that learned potentials proposed, and r²SCAN+rVV10, optB88-vdW and RPBE are single points on those structures. optB88-vdW is close kin to rev-vdW-DF2, so their agreement shows little. RPBE has no dispersion, so it binds large fragments too weakly, to the slab and to each other. A star marks what is adsorbed. Energies are electronic, with no zero-point energy unless they say so. PET-MAD ran with D3 dispersion. The slab is Co36Si72, with its lowest 54 atoms held, in a cell of 1.12 nm² by 30 Å, with a dipole correction. Its k-mesh is 2×2 shifted for structures and 3×3 shifted for energies, which are extrapolated from a Gaussian smearing of 0.2 eV. Each energy had a search for lower electronic states. rev-vdW-DF2's also tested for a magnet, and the other methods have spin only where it found one. In a bond or a structure the slab's atoms are marked (s) and the layer's (l), and z is from the slab's highest atom under the layer alone. Atoms count as bonded within 1.22 times the sum of their covalent radii plus 0.1 Å, and hollows of different stacking aren't told apart. Wavenumbers are with the slab held still, so by the reduced mass the stretch of a bond to one of its atoms is too low, by up to about half where that atom is much the lighter. The layer is held still too, so the stretch of a heavy atom's bond to one of its light atoms can be several times too low. The layer serves as the surface. Its atoms stay near their places in the lowest arrangement found in which all touch the slab, and none of the slab's moves by over about 1.8 Å. Each energy is taken against that layer alone. Whatever the equation names is added to the whole layer. Whether such a layer would form, or last at a process's temperature, isn't tested here.", "the_layer_alone_in_rev-vdW-DF2": {"copies_by_their_bonds": {"Si to 1 Si": 9, "Si to 1 Co and 3 Si": 9}, "contacts_of_bonding_length_between_copies": {"Si–Si": 27}}, "known_errors": ["Against 9 binding energies of H, O and small molecules on Ru, Rh and Ir, derived from measurements, the mean absolute error was 0.33 eV (29% of the mean size) in rev-vdW-DF2, 0.49 (43%) in r²SCAN+rVV10, 0.33 (29%) in optB88-vdW and 0.29 (25%) in RPBE. In rev-vdW-DF2, all of them were too strong. RPBE's error is mostly that of NH₃ and two alkanes, which it binds too weakly or not at all. In rev-vdW-DF2, 7 differences between them of over 0.2 eV (0.61 on average) were 25% off, and 100% had the right sign. So rev-vdW-DF2 missed our pass mark (0.2 eV and 25%, with differences under 50% off and 85% right in sign). Trends between faces are barely tested. No measured case had a halogen, a precursor or a large ligand, or was on Mo or a compound.", "That check is of clean faces. Among spectators only two values were checked, water's binding among O on Ru and CO's barrier to burning among O on Rh (with 0.44 of a layer, against the measured 0.5), and the mean absolute error was 0.18 eV (20% of the mean size) in rev-vdW-DF2, 0.33 (37%) in r²SCAN+rVV10, 0.18 (21%) in optB88-vdW and 0.27 (30%) in RPBE. These are too few for a pass.", "A lower arrangement may exist. A fragment that is no step's reactant has seldom had such a start.", "Of 161 random states and tops on covered faces, a search twice as long from another seed found one lower by over 0.1 eV for 29 (18%), by 1.12 eV at most, and only a higher one for 25. It found one for 1 of the 2 that had none.", "In 14 random cases with no spin in the narrower cells, VASP's r²SCAN+rVV10 gave the saddles' heights over their two ends within 0.008 eV of this program's on average (1.0% of their mean size), and 0.04 eV at worst."], "search": "The learned potential PET-MAD relaxed 112 starts, and then 64 changes to the lowest. Another learned potential relaxed the lowest again, with more starts. DFT relaxed 3 of the proposed structures.", "reaction": "3 CH4(g) → CHCCH* + 5 H2(g)", "its_energy_eV": {"covered": {"rev-vdW-DF2": 4.46, "r²SCAN+rVV10": 4.79, "optB88-vdW": 4.35, "RPBE": 5.24, "range": "0.89 eV, 19% of their mean size (0.44 eV without RPBE)", "signs": "agree"}, "clean": {"rev-vdW-DF2": 4.24, "r²SCAN+rVV10": 4.46, "optB88-vdW": 4.26, "RPBE": 5.12}}, "rise_from_the_clean_face_eV": {"rev-vdW-DF2": 0.22, "r²SCAN+rVV10": 0.33, "optB88-vdW": 0.08, "RPBE": 0.12, "range": "0.25 eV, 133% of their mean size (0.25 eV without RPBE)", "signs": "agree"}, "in_rev-vdW-DF2": {"bonded": "C to 1 Si (×2)", "bonded_on_the_clean_face": "C to 1 Co and 1 Si (×2); C to 1 Si", "bonds_to_the_slab_Å": {"C1–Si(l)": [1.89], "C4–Si(l)": [1.9]}, "own_bonds_Å": {"C1–H2": 1.09, "C1–C3": 1.32, "C3–C4": 1.31, "C4–H5": 1.09}, "bader_charge_e": -1.28, "bader_charges_e": {"C1": -0.58, "H2": 0.09, "C3": -0.3, "C4": -0.57, "H5": 0.09}, "work_function_eV": {"the_layer_alone": 5.13, "with_it": 4.82}, "structure_Å": "C1 0.00 0.00 4.34; H2 0.46 -0.79 4.94; C3 0.27 1.28 4.51; C4 0.57 2.54 4.31; H5 0.08 3.37 4.84; Si(l) -0.61 -0.36 2.58; Si(l) 1.27 2.85 2.57"}, "run_times": ["a search for a fragment's layers with the learned potential PET-MAD (134 atoms): 4,875 s on 16 vCPUs (AMD EPYC).", "anneals by molecular dynamics, and relaxations with a learned potential, and not DFT (126 atoms): 145 s on one shared H100.", "relaxations with a learned potential, and not DFT, 2 runs (126 to 131 atoms): 2 to 9 s each on one shared H100.", "rev-vdW-DF2 relaxation of a slab in our DFT code, 6 runs (126 to 131 atoms): 55 to 156 s each on 16 vCPUs (AMD EPYC, Intel Xeon).", "rev-vdW-DF2 single point on a slab in our DFT code, with a search for lower electronic states, 4 runs (126 to 131 atoms): 33 to 886 s each on 16 vCPUs (AMD EPYC, Intel Xeon).", "a search for a fragment's poses with the learned potential PET-MAD (131 atoms): 882 s on 16 vCPUs (AMD EPYC).", "r²SCAN+rVV10 single point on a slab in our DFT code, with a search for lower electronic states, 2 runs (126 to 131 atoms): 189 to 220 s each on 16 vCPUs (AMD EPYC).", "optB88-vdW single point on a slab in our DFT code, with a search for lower electronic states, 2 runs (126 to 131 atoms): 64 to 87 s each on 16 vCPUs (AMD EPYC).", "RPBE single point on a slab in our DFT code, with a search for lower electronic states, 2 runs (126 to 131 atoms): 53 to 60 s each on 16 vCPUs (AMD EPYC).", "rev-vdW-DF2 force constants of an adsorbate by finite differences in our DFT code (131 atoms): 516 s on 16 vCPUs (AMD EPYC)."]}